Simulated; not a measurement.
{"formula": "GaAlP2", "space_group": "R3m", "property": "Pockels effect", "method": {"name": "r²SCAN perturbation theory for χ⁽²⁾, the Raman tensors, the Born charges and the vibrations at Γ, in a clamped cell at 0 K and at low optical frequency", "program": "The DFT code, with our own scripts for combining those by Veithen, Gonze and Ghosez's formula", "known_error": "In our tests on ten bulk crystals with gaps over 1.5 eV in r²SCAN, a main entry was typically 16% from the measured one and 0.6 to 1.3 times it, but three or four times off against films of AlN and GaN, and other entries were rougher."}, "notes": ["r is in Voigt's notation, with x along a and z along c. Symmetry gives the entries that aren't listed, and all change sign in the inverted crystal.", "Each largest value is over all polarisations of the light and directions of the field. The field's sense, which isn't given, is the one that makes r positive, and its parts' signs follow that.", "A field E changes the refractive index n by −n³rE/2.", "The remaining notes are on the crystal's structure and ground state.", "The gap in r²SCAN is typically 20 to 30% too narrow, by our tests."], "structure": {"cell": {"a": 3.866, "c": 18.936}, "sites": [["Ga", "3a", 0, 0, 0], ["Al", "3a", 0, 0, 0.4997], ["P", "3a", 0, 0, 0.125], ["P", "3a", 0, 0, 0.6249]], "relaxed_in": "r²SCAN", "starting_structure": "a guess, made by putting other elements into another crystal's structure, and relaxing or resizing it with learned potentials"}, "values": {"largest_r_pm_per_V": 1.37, "largest_n3r_pm_per_V": 33.0, "largest_n3r_over_the_permittivity_along_the_field_pm_per_V": 3.15, "of_the_largest_r": {"light_polarised": "at θ = 71° from z and φ = −30° from x", "field": "at θ = 67° from z and φ = −30° from x", "electrons_part_pm_per_V": 1.95, "ions_part_pm_per_V": -0.59, "clamped_permittivity_along_the_field": 10.5, "vibrations_that_give_most": [{"frequency_cm-1": 351, "part_pm_per_V": -0.36, "kinetic_energy": "72% on P and 28% on Ga"}, {"frequency_cm-1": 442, "part_pm_per_V": -0.2, "kinetic_energy": "53% on Al and 47% on P"}]}, "r_pm_per_V": {"r33": -1.05, "r22": 0.94, "r13": 0.73, "r51": 0.67}, "electrons_parts_pm_per_V": {"r33": -1.63, "r22": 1.38, "r13": 0.96, "r51": 0.97}, "ions_parts_pm_per_V": {"r33": 0.58, "r22": -0.44, "r13": -0.23, "r51": -0.3}, "refractive_indices_for_light_polarised": {"across c": 2.89, "along c": 2.881}}, "ground_state": {"method": "r²SCAN", "program": "dft", "energy_above_hull_meV_per_atom": 3, "magnetic_order": "none"}, "notes_on_the_results": {"notes": ["The electrons' response keeps r²SCAN's own gap, which is about 1.9 eV on its k-mesh, though a mesh can miss the band edges. The cell is clamped, as above its acoustic resonances, so the part that a piezoelectric strain adds is left out.", "The product n³r is largest for about the same light and field as r.", "The ratio of n³r to the clamped permittivity along the field is largest for about the same light and field as r."]}, "run_times": {"this_property": ["r²SCAN DFPT Raman tensors and χ⁽²⁾ with their ground state (4 atoms, 6×6×6 k-mesh, 12×12×12 k-mesh for the density and further k-points of its own for the field's response): 33 s on 16 vCPUs (AMD EPYC).", "r²SCAN DFPT Γ-point phonons, permittivity and Born charges with their ground state (4 atoms, 196 k-points, 196-point k-mesh for the density and further k-points of its own for the field's response): 23 s on 4 vCPUs (AMD EPYC).", "Together these used 10 vCPU-minutes."]}}